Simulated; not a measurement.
{"formula": "CdZn2S3", "space_group": "Cc", "property": "orbital make-up of the electronic states", "method": {"name": "r²SCAN, with Löwdin's projections of the states", "program": "our DFT code", "known_error": "In our tests on 61 crystals, our DFT code and VASP agreed within 0.05 eV on a centre and 1 point on a share nine times in ten, but another choice of orbitals often changes a share by 10 to 60% of itself, and typically moves a centre by 0.1 eV, or by 0.3 for an early metal's d and 0.7 for a metal's p."}, "notes": ["Our DFT code projects the states on free atoms' orbitals, made orthogonal by Löwdin's method, and our own script averages over energy, so counts and shares are approximate.", "A shell's centre is the mean energy of the middle 80% of its filled states, over all its element's atoms, and its marks are the means around their 10% and 90% points. Its count includes its share of the bonds, so a formally empty shell has one too.", "In our tests against measurement (in arXiv:1505.05245 and arXiv:2007.11150), r²SCAN put the d states of Zn and Cd 1.6 to 3.2 eV too high.", "Energies are from the valence-band top, and states are counted down to −17 eV. A shell may have gaps between its marks, so its centre is a mean and needn't be a level. Weight in a distant band can pull a mark far out, and the centre too.", "The shares of the highest filled and the lowest empty state are means over any states that are degenerate with them. Those within 0.3 eV can differ, since a flatter band nearby can outweigh that state.", "The remaining notes are on the crystal's structure and ground state.", "The gap in r²SCAN is typically 20 to 30% too narrow, by our tests."], "caution": "Some of these results are doubtful; see the notes after them.", "structure": {"cell": {"a": 6.787, "b": 11.804, "c": 6.76, "beta": 109.08}, "sites": [["Cd", "4a", 0, 0.0869, 0], ["Zn", "4a", 0.0004, 0.417, 0.0028], ["Zn", "4a", 0.0017, 0.2547, 0.5038], ["S", "4a", 0.1053, 0.4185, 0.3696], ["S", "4a", 0.1357, 0.2625, 0.8717], ["S", "4a", 0.1386, 0.0947, 0.3946]], "relaxed_in": "r²SCAN", "starting_structure": "a calculated one from the Alexandria database"}, "values": {"filled_shells": {"Cd 4d": {"electrons_per_atom": 10.0, "centre_eV": -7.7, "lower_mark_eV": -7.9, "upper_mark_eV": -7.2}, "Zn 3d": {"electrons_per_atom": 10.0, "centre_eV": -6.05, "lower_mark_eV": -6.3, "upper_mark_eV": -5.2}, "S 3p": {"electrons_per_atom": 5.2, "centre_eV": -2.37, "lower_mark_eV": -5.4, "upper_mark_eV": -0.7}}, "shares_within_0.3_eV_of_the_valence_band_top_percent": {"S 3p": 89, "Zn 3d": 6, "Cd 4d": 2, "the rest": 2}, "shares_within_0.3_eV_of_the_conduction_band_bottom_percent": {"S 3p": 7, "the rest": 92}, "shares_of_the_highest_filled_state_percent": {"S 3p": 90, "Zn 3d": 7, "Cd 4d": 3, "the rest": 1}, "shares_of_the_lowest_empty_state_percent": {"S 3p": 1, "the rest": 99}}, "ground_state": {"method": "r²SCAN", "program": "our DFT code", "energy_above_hull_meV_per_atom": 10, "magnetic_order": "none"}, "notes_on_the_results": {"notes": ["The rest of the states lies in shells that aren't named, such as most elements' outer s, or in no orbital, as between the atoms. At the conduction-band bottom it is so large that the named shells are a poor description. Most metals' empty p shells aren't projected on, so their neighbours' counts and shares take in part of that weight."]}, "run_times": {"this_property": ["Our DFT code, r²SCAN single point with density of states (12 atoms, 100 k-points, 900-point k-mesh for the density of states): 40 s on 16 vCPUs (AMD EPYC)."]}}